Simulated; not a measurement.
{"formula": "MgCoRuO6", "space_group": "P-31c", "property": "orbital make-up of the electronic states", "method": {"name": "r²SCAN+U (U = 2.3 eV on Co), with Löwdin's projections of the states", "program": "our DFT code", "known_error": "In our tests on eleven compounds of Cr to Ni, VASP's U, which acts on other orbitals than our DFT code's, gave the d states 1 to 9 points more of the valence edge, in one made the lowest empty state another band's, and moved the d states' centre up by up to 0.4 eV and the anion's p down by up to 0.6 in the five where those were compared, while another choice of orbitals often changes a share by 10 to 60% of itself."}, "notes": ["Our DFT code projects the states on free atoms' orbitals, made orthogonal by Löwdin's method, and our own script averages over energy, so counts and shares are approximate.", "A shell's centre is the mean energy of the middle 80% of its filled states, over all its element's atoms, and its marks are the means around their 10% and 90% points. Its count includes its share of the bonds, so a formally empty shell has one too.", "What a shell has below the lowest energy that is counted, as in the 2s bands of N, O and F, is left out, so its count can be short.", "Energies are from the Fermi level, and states are counted down to −12 eV. A shell may have gaps between its marks, so its centre is a mean and needn't be a level. Weight in a distant band can pull a mark far out, and the centre too.", "The U lowers the filled states of the shell that it acts on and raises the empty ones, so these figures depend on its size.", "Densities of states are of both spins, and are converged to about 5%, except beside narrow peaks and in dips. Those at the Fermi level are averaged over about 0.1 eV, so beside a steep edge they take in its tail.", "The rest of the states lies in shells that aren't named, such as most elements' outer s, or in no orbital, as between the atoms. Most metals' empty p shells aren't projected on, so their neighbours' counts and shares take in part of that weight.", "The remaining notes are on the crystal's structure and ground state.", "r²SCAN+U can choose the wrong magnetic order, or give one to a crystal that really has none."], "caution": "The crystal's structure or ground state is in some doubt; see the notes after the results.", "values": {"filled_shells": {"Co 3d": {"electrons_per_atom": 7.1, "centre_eV": -2.63, "lower_mark_eV": -5.5, "upper_mark_eV": -0.6}, "Ru 4d": {"electrons_per_atom": 5.3, "centre_eV": -5.21, "lower_mark_eV": -6.9, "upper_mark_eV": -1.1}, "O 2p": {"electrons_per_atom": 4.8, "centre_eV": -3.42, "lower_mark_eV": -6.4, "upper_mark_eV": -1.0}}, "states_at_the_fermi_level_per_eV_per_atom": 0.27, "mean_states_per_eV_per_atom_in_ranges_from_the_fermi_level": {"−1.5 to 0 eV": 0.62, "−0.3 to 0 eV": 0.36, "0 to 0.3 eV": 0.35, "0 to 1.5 eV": 0.37}, "shares_at_the_fermi_level_percent": {"O 2p": 55, "Ru 4d": 32, "Co 3d": 10, "the rest": 3}, "states_at_the_fermi_level_per_eV_per_atom_of_its_element": {"Co 3d": 0.24, "Ru 4d": 0.77, "O 2p": 0.22}}, "structure": {"cell": {"a": 4.884, "c": 8.828}, "sites": [["Mg", "2b", 0, 0, 0], ["Co", "2c", "1/3", "2/3", 0.25], ["Ru", "2d", "2/3", "1/3", 0.25], ["O", "12i", 0.0017, 0.3569, 0.1339]], "relaxed_in": "r²SCAN+U (U = 2.3 eV on Co)", "starting_structure": "a calculated one from the Alexandria database"}, "ground_state": {"method": "r²SCAN+U", "program": "our DFT code", "energy_above_hull_meV_per_atom": 122, "magnetic_order": "ferromagnetic"}, "notes_on_the_results": {"notes": ["Within 1.5 eV of the Fermi level the density of states, per eV and atom and averaged over about 0.1 eV, is highest (1.18) at −1.30 eV. Within 1.5 eV of the Fermi level it is lowest (0.000) at the upper end of that range.", "The remaining notes are on the crystal's structure and ground state.", "The Ru ions lie on a symmetry axis and, by a rough count from the net moment, may have their d level partly filled. Uniform strains that split it led to no clearly lower state, but no run started from a Jahn–Teller distortion that alternates from ion to ion. So r²SCAN+U could have missed a gap that needs such a distortion, or an order of the orbitals or charges.", "The crystal comes out as a metal with its U, which suits insulators: a U favours moments, and an order of charges or orbitals that would open a gap can be missed.", "The ground state leaves out spin–orbit coupling, which is strong on Ru, and can change or remove the moments, and with them the order and any gap."]}, "run_times": {"this_property": ["Our DFT code, r²SCAN+U single point with density of states (18 atoms, 324 k-points, 2,048-point k-mesh for the density of states, spin-polarised): 51 s on 16 vCPUs (AMD EPYC)."]}}